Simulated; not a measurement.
{"formula": "Ca2AuN", "space_group": "Cmcm", "property": "vacancy", "of": {"defect": "Au vacancy", "charge": 0}, "method": {"name": "r²SCAN supercell, relaxed in a fixed cell", "program": "dft", "known_error": "In 25 pure metals the vacancy's energy was 0.3 eV from the measured one on average and up to 1.1 eV off; no alloy or metallic compound was checked, and of magnetic compounds only two oxides, whose O vacancies were 0.3 and 0.9 eV too high."}, "notes": ["It is in a supercell of 72 atoms that repeats every 10.5 Å.", "In the compound the chemical potential of Au is at most its element's, and wherever it is lower, the vacancy costs less by as much.", "The values leave out spin–orbit coupling."], "caution": "The crystal's structure or ground state is in some doubt; see the notes after the results.", "values": {"formation_energy_with_its_atom_put_in_its_element_eV": 0.76, "the_same_with_no_atom_moved_eV": 0.9, "element_as": "fcc Au (space group Fm-3m)", "change_of_net_moment_muB": 0.0}, "structure": {"cell": {"a": 3.532, "b": 18.121, "c": 4.915}, "sites": [["Ca", "4c", 0, 0.1044, 0.25], ["Ca", "4c", 0, 0.2838, 0.25], ["Au", "4c", 0, 0.4596, 0.25], ["N", "4c", 0, 0.6933, 0.25]], "relaxed_in": "r²SCAN", "starting_structure": "a measured one from the Crystallography Open Database"}, "ground_state": {"method": "r²SCAN", "program": "dft", "energy_above_hull_meV_per_atom": 0, "magnetic_order": "none"}, "notes_on_the_results": {"notes": ["Relaxing moves the nearest atoms: 2 Au by 0.01 Å inwards; 7 Ca by 0.04 Å outwards on average.", "A learned potential (PET-OMat) gave DFT its first guess, and found no other low minimum by pushing the atoms around this vacancy.", "The remaining notes are on the crystal's structure and ground state.", "The ground state's bands, in r²SCAN, touch or overlap only slightly, and that functional can close a real gap."]}, "run_times": {"this_property": ["The learned potential PET-OMat, relaxations of a supercell with a vacancy (71 atoms, 1 defect position): 28 s on 16 vCPUs (Intel Xeon).", "r²SCAN relaxation in a fixed cell, 2 runs (8 k-points): 41 s (72 atoms, 4 steps) and 56 s (71 atoms, 6 steps) on 16 vCPUs (AMD EPYC).", "r²SCAN single point, 6 runs: from 19 s (8 atoms, 324 k-points) to 90 s (71 atoms, 36 k-points) on 16 vCPUs (AMD EPYC), summing to 5.4 min.", "r²SCAN single point (8 atoms, 72 k-points): 13 s on 4 vCPUs (AMD EPYC).", "Together these used 2.0 vCPU-hours.", "Its runs, timed or not, include those on the perfect crystal, but not any shared ones behind its element's energy."]}}